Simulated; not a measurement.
{"formula": "In7AlP8", "space_group": "F-43m", "property": "point defect", "of": {"defect": "P vacancy", "site": ["P", "16e", 0.875, 0.875, 0.875]}, "method": {"name": "HSE06 supercell at one k-point, with the atoms held where r²SCAN+rVV10 left them after a search in PBEsol, and corrected for its size", "program": "VASP 6.6.1, with our DFT code for the band gap and the permittivities, and pydefect 0.10.1 for the correction", "known_error": "Seven anion vacancies' levels were 0.5 eV from measured ones on average."}, "notes": ["The remaining notes are on the crystal's structure and ground state.", "The gap in r²SCAN+rVV10 is typically 20 to 30% too narrow, by our tests."], "caution": "Some of these results are doubtful; see the notes after them.", "values": {"host_band_gap_eV": 1.7, "stable_charges": [3, 1, -1], "further_charges_may_be_stable": true, "transition_levels": [{"charges": "+3/+1", "above_valence_band_eV": 0.12, "below_conduction_band_eV": 1.58}, {"charges": "+1/-1", "above_valence_band_eV": 1.18, "below_conduction_band_eV": 0.51}]}, "structure": {"cell": {"a": 11.663}, "sites": [["In", "4a", 0, 0, 0], ["In", "24g", 0.0006, 0.25, 0.25], ["Al", "4b", 0.5, 0.5, 0.5], ["P", "16e", 0.3806, 0.3806, 0.3806], ["P", "16e", 0.875, 0.875, 0.875]], "relaxed_in": "r²SCAN+rVV10", "starting_structure": "an ordered model of a disordered alloy, made by putting other elements into a structure from the Materials Project or the Crystallography Open Database and relaxing it with the learned potential PET-OMat"}, "ground_state": {"method": "r²SCAN+rVV10", "program": "our DFT code", "energy_above_hull_meV_per_atom": 9, "magnetic_order": "none"}, "notes_on_the_results": {"notes": ["Charges from +3 to −3 were calculated, in a supercell of 64 atoms whose images lie 11.7 Å apart. There, at one mean-value k-point, away from Γ, VASP relaxed 20 defect structures with PBEsol, and then, with r²SCAN+rVV10, the best at each charge that the defect held. A relaxation stops, often at its first step in the second functional, once it is predicted to gain under 4 meV more in the first or 8 meV in the second, and that gain is counted. One that runs out of steps may have up to 50 meV left. The size correction (after Kumagai and Oba) uses a static permittivity of 12.0. Of two sites it is on the one that is lowest at a charge of +3, by 0.66 eV in PBEsol. Its other charges were started only there, and on another site its levels may differ.", "VASP then ran HSE06 on seven of the defect's structures and on the perfect cell, with the atoms held. Those are the states that were stable in r²SCAN or might become so, and the hybrid hasn't tested any other charge. The valence-band top is the perfect cell's highest level, moved by r²SCAN's step from its k-point to the true top, and the gap of 1.7 eV is HSE06's by our DFT code.", "As the Fermi level rises through the gap, the defect's charge goes from +3 to +1, then −1. (+3/+1) lies 0.12 eV above the valence-band top and 1.58 eV below the conduction-band bottom. It takes more than one electron at once (negative U), and there the charge +2 lies 0.17 eV higher. (+1/−1) lies 1.18 eV above the valence-band top and 0.51 eV below the conduction-band bottom. It takes more than one electron at once, but there the charge 0 lies 0.01 eV higher, so near that a negative U isn't shown.", "Counting from the valence-band top, the study from r²SCAN+rVV10's energies, in the same gap, has (+1/0) at 1.05 eV; (0/−1) at 1.10 eV.", "At a charge of +3, its 4 nearest In (at first 2.53 Å away) move about 0.45 Å outwards. At a charge of +1, its 4 nearest In (at first 2.53 Å away) move by up to 0.4 Å outwards and 0.5 Å inwards. At a charge of −1, its 4 nearest In (at first 2.53 Å away) move by 0.3 to 0.5 Å inwards.", "That near the valence-band top, and at so high a charge, (+3/+1) may not lie in the gap at all, given the error of the correction for the cell's size."]}, "run_times": {"this_property": ["Our DFT code, r²SCAN single point, 2 runs (16 atoms): 6 s (3×3×3 k-mesh) and 10 s (5×5×5 k-mesh) on 4 vCPUs (AMD EPYC).", "Our DFT code, r²SCAN single point with band energies, 3 runs (16 atoms): from 11 s (3×3×3 k-mesh, bands at 2 k-points) to 17 s (4×4×4 k-mesh, bands at 4 k-points) on 4 vCPUs (AMD EPYC), summing to 42 s.", "Our DFT code, HSE06 single point (16 atoms, 4×4×4 k-mesh): 47 s on 16 vCPUs (AMD EPYC).", "Our DFT code, r²SCAN DFPT Γ-point phonons, permittivity and Born charges with their ground state (16 atoms, 4×4×4 k-mesh, 4×4×4 k-mesh for the density and further k-points of its own for the field's response): 74 s on 16 vCPUs (AMD EPYC).", "pydefect, finite-size charge corrections, 29 runs: 2 to 3 s each on 4 vCPUs, summing to 65 s.", "Its runs, timed or not, include those on the perfect crystal, and the semilocal search for the defect's structures."]}}